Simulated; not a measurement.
{"material": "amorphous Si₈₅Ti₁₅ oxide", "nominal_atomic_percent": {"O": 66.67, "Si": 28.33, "Ti": 5.0}, "how_its_cells_were_made": "The learned potential PET-MAD-S 1.6 cooled 6 melts of about 99 atoms (starting temperature 4100 to 4500 K) at 90 to 98 K/ps, with its pressure corrected to DFT's, to 45% of their starting temperature, and then to 300 K in a few ps. VASP, in r²SCAN+rVV10 without spin, then relaxed each glass's atoms and volume at 0 K. Springs kept the hot anions from pairing. So fast a quench leaves more disorder than a real glass has, and the composition may really crystallise or unmix.", "cell": "Number 6 of 6. One cell's values scatter about the glass's.", "atoms_in_the_cell": {"O": 66, "Si": 28, "Ti": 5}, "structure": {"method": "A learned potential's quench, last relaxed in r²SCAN+rVV10 by our DFT code.", "cubic_cell_side_angstrom": 11.348, "positions_angstrom": {"O": [[10.24, 0.82, 1.69], [3.95, 3.08, 2.94], [1.28, 4.59, 10.03], [2.1, 4.21, 7.38], [6.21, 4.13, 8.59], [1.75, 7.25, 3.37], [6.96, 11.01, 8.13], [6.98, 10.45, 4.44], [6.46, 7.51, 2.14], [1.36, 2.45, 5.56], [10.94, 5.78, 3.89], [5.66, 5.01, 1.97], [1.12, 1.88, 8.5], [6.39, 1.6, 5.75], [0.19, 6.61, 6.3], [1.82, 10.91, 9.12], [8.73, 10.02, 6.35], [9.05, 6.12, 5.75], [5.43, 9.83, 2.38], [2.62, 7.53, 5.87], [8.12, 7.08, 10.07], [1.89, 6.53, 8.29], [9.08, 9.93, 9.14], [4.08, 0.09, 5.77], [1.46, 11.25, 5.89], [5.36, 0.85, 3.33], [10.7, 3.05, 0.3], [10.68, 4.13, 6.0], [11.24, 9.44, 10.43], [2.77, 0.77, 3.57], [10.3, 1.59, 6.69], [4.09, 7.96, 1.13], [7.45, 1.99, 9.18], [3.73, 10.5, 11.21], [4.32, 7.78, 3.76], [7.78, 5.8, 3.5], [3.27, 1.53, 10.06], [4.07, 1.31, 1.15], [4.05, 2.73, 5.89], [5.99, 8.8, 10.31], [6.5, 6.8, 5.54], [3.75, 4.9, 9.32], [9.44, 10.41, 3.54], [2.81, 8.33, 9.91], [5.7, 0.63, 10.39], [7.32, 8.44, 7.99], [6.49, 3.2, 3.59], [9.24, 9.99, 0.68], [8.41, 8.24, 4.41], [5.06, 1.34, 7.94], [1.0, 1.13, 11.19], [6.69, 4.23, 5.93], [1.98, 4.82, 4.29], [2.64, 9.63, 4.27], [8.36, 4.4, 10.02], [4.74, 5.06, 4.42], [10.0, 0.58, 10.47], [5.71, 6.62, 9.11], [0.95, 8.76, 7.6], [7.96, 5.67, 0.91], [4.66, 5.54, 6.98], [1.0, 5.2, 1.74], [8.72, 3.57, 7.6], [8.64, 2.74, 5.07], [7.59, 0.1, 2.08], [10.27, 5.84, 11.07]], "Si": [[6.29, 0.9, 8.9], [4.22, 0.67, 11.04], [3.99, 1.46, 2.74], [2.22, 5.02, 8.78], [7.94, 6.77, 4.79], [10.56, 5.65, 5.47], [6.97, 5.98, 2.11], [8.67, 5.76, 10.82], [2.81, 8.03, 4.32], [5.05, 8.26, 2.39], [1.11, 5.74, 3.28], [5.19, 4.07, 3.2], [7.05, 2.91, 5.07], [10.8, 1.43, 0.27], [9.85, 10.29, 10.52], [2.73, 11.12, 4.88], [1.44, 7.35, 6.97], [6.82, 7.76, 9.38], [8.07, 9.88, 7.86], [9.15, 10.98, 2.01], [5.09, 5.27, 8.52], [7.7, 3.54, 8.84], [5.64, 5.44, 5.71], [1.76, 1.07, 9.74], [4.87, 1.4, 6.33], [9.58, 3.0, 6.36], [8.45, 9.82, 4.73], [6.36, 10.98, 3.04]], "Ti": [[0.74, 1.31, 6.78], [4.23, 8.82, 10.89], [2.54, 3.76, 5.69], [0.21, 4.66, 0.16], [1.33, 9.22, 9.32]]}}, "density": {"method": "The volume that VASP's r²SCAN+rVV10 gave after the learned potential's quench.", "known_error": "It was 4% from the measured density (root mean square) in 45 oxide glasses and dense films.", "g_per_cm3": 2.37}, "thermal_conductivity": {"method": "Calculated by the harmonic theory of Allen and Feldman, in r²SCAN+rVV10 without spin, by our plane-wave PAW DFT code. That relaxed the cell's atoms again at its volume, to 0.003 eV/Å, and found its force constants by perturbation theory, at 500 eV and Γ. They were interpolated to 4×4×4 wavevectors, with the long-ranged forces of the Born charges. A mode's diffusivity sums its couplings to the others by the heat flux, and we gave that sum's delta function a Gaussian's standard deviation of 1.5 meV, which is four spacings of the lower half of the modes. The modes have Bose–Einstein statistics, and the structure is frozen at every temperature. Anharmonicity, the long free paths of sound waves, any electrons' heat and a film's interfaces are left out.", "known_error": "It usually reads low, and it failed its check on films. For about 55 bulk oxide glasses at room temperature, it gave a median 0.8 of the measured value, and 0.65 to 1.1 for eight in ten. About a quarter of those were measured as diffusivities, which we multiplied by our own heat capacities. For 19 oxide and nitride films the median was 0.8 too, but that range was 0.5 to 1.6, and it predicted the changes between one laboratory's films no better than assuming none. In–Zn and In–Ga–Zn oxides read 0.45 to 0.75, and no oxide of Hf or Zr could be checked. Other temperatures are nearly unchecked, and the cold values can be much lower still, as Si₃N₄'s was at 100 K.", "at_300_k_w_per_m_k": 0.931, "along_x_y_and_z_at_300_k_w_per_m_k": [0.89, 0.876, 1.03], "by_temperature_w_per_m_k": {"100 K": 0.485, "150 K": 0.66, "200 K": 0.779, "250 K": 0.866, "300 K": 0.931, "400 K": 1.02, "500 K": 1.08, "600 K": 1.12}}, "dielectric_response": {"method": "Perturbation theory in r²SCAN+rVV10 by our DFT code, on a shifted 2×2×2 mesh, with the ions' part from the harmonic modes at Γ. One soft mode can dominate that part in a cell.", "known_error": "These weren't themselves checked against measurements. In 356 oxide cells both constants were a median 2% above those of a method in VASP, whose static constant erred by about 25% against measured oxides. That one was 1.6 to 1.8 times too high for five of nine films with much La or Zr, and only 0.4 to 0.6 of the four highest measured constants, those of Nb₂O₅, SrTa₂O₆, LaLuO₃ and a bismuth borate.", "electronic_dielectric_constant": 2.4, "static_dielectric_constant": 4.7, "mean_born_charges_e": {"O": -1.72, "Si": 3.36, "Ti": 3.82}}, "run_times": ["r²SCAN+rVV10 relaxation, perturbation theory with a field and Allen–Feldman sums in our DFT code (99 atoms): 570 s on 16 vCPUs (AMD EPYC)."]}